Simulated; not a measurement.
{"formula": "Mg3InGaO6", "space_group": "R3m", "property": "phonon spectrum", "method": {"name": "harmonic phonons by finite displacements in r²SCAN", "program": "The DFT code for the forces and phonopy 4.13 for the interpolation, with our own scripts for the force constants and sums", "known_error": "In our tests of r²SCAN on insulators without moments, the highest optical frequency at Γ, without any longitudinal shift, was typically 1.3% from the measured one (91 crystals) and the entropy at 298 K 1.2% (62), with nine in ten within about 6 and 4%, but one soft polar mode was 30% too low."}, "notes": ["The force constants are from frozen waves at 4 distinct wavevectors, on a superlattice that is at least 6 Å across.", "The LO–TO splitting is from Born charges and ε∞ found by perturbation theory with r²SCAN.", "The optical frequencies at Γ are without the shift of the longitudinal modes.", "On a superlattice under 10 Å across the displacements may be off by 5% or more, since it has few of the long waves on which they rest.", "The sums over the modes are given whether or not the crystal survives to each temperature, and leave out anharmonicity and thermal expansion.", "An instability between the calculated wavevectors could be missed, as could a weak one to a uniform strain.", "The Debye temperature is that of a Debye spectrum with the same mean frequency, and can lie far from the usual one, which rests on the sound waves.", "The dispersion's lines are in the reciprocal axes of the conventional cell, and run from Γ up to the wave that doubles the primitive cell. A point with * is interpolated, which is least sure for the lowest branches, and can make a real mode imaginary. At ζ = 0 the longitudinal modes have their shift for that direction. On a superlattice under 10 Å across, a low mode with * can be off by half or more, as one was in our test of HfVGe.", "Wavevectors q are in the reciprocal axes of the conventional cell.", "The remaining notes are on the crystal's structure and ground state.", "The gap in r²SCAN is typically 20 to 30% too narrow, by our tests."], "structure": {"cell": {"a": 3.319, "c": 40.596}, "sites": [["Mg", "3a", 0, 0, 0], ["Mg", "3a", 0, 0, 0.1208], ["Mg", "3a", 0, 0, 0.5169], ["In", "3a", 0, 0, 0.2584], ["Ga", "3a", 0, 0, 0.3941], ["O", "3a", 0, 0, 0.0612], ["O", "3a", 0, 0, 0.1692], ["O", "3a", 0, 0, 0.3467], ["O", "3a", 0, 0, 0.4418], ["O", "3a", 0, 0, 0.5654], ["O", "3a", 0, 0, 0.9519]], "relaxed_in": "r²SCAN", "starting_structure": "a calculated one, made by putting other elements into a structure from the Materials Project or the Crystallography Open Database and relaxing it with the learned potential PET-OMat"}, "values": {"has_imaginary_modes": false, "highest_frequency_cm-1": 705, "optical_frequencies_at_gamma_cm-1": [64, 64, 114, 114, 126, 174, 174, 207, 207, 223, 328, 328, 334, 342, 342, 381, 403, 479, 479, 511, 511, 531, 531, 539, 572, 572, 590, 626, 663, 699], "highest_longitudinal_frequency_at_gamma_cm-1": 705, "frequencies_at_zone_boundary_cm-1": {"q = (0, 0, 3/2)": [40, 40, 44, 44, 80, 96, 117, 117, 173, 173, 207, 207, 241, 328, 328, 328, 342, 342, 390, 455, 479, 479, 511, 511, 531, 531, 572, 572, 588, 627, 663, 695, 705], "q = (0, 1/2, 1)": [111, 128, 135, 172, 190, 206, 207, 239, 251, 264, 293, 313, 329, 350, 400, 403, 409, 427, 440, 466, 476, 479, 490, 517, 525, 529, 542, 552, 566, 568, 588, 591, 664], "q = (1/2, 0, 1/2)": [111, 126, 139, 168, 192, 204, 215, 241, 242, 263, 302, 313, 328, 345, 397, 403, 407, 433, 442, 457, 476, 489, 490, 519, 522, 529, 540, 550, 566, 569, 589, 591, 664]}, "dispersion_cm-1": {"(ζ, 0, 0)": {"ζ = 0": [0, 0, 0, 64, 65, 114, 114, 126, 174, 174, 207, 207, 223, 328, 334, 336, 342, 378, 381, 403, 479, 487, 511, 527, 531, 539, 571, 572, 590, 626, 663, 680, 699], "ζ = 3/4*": [86, 92, 103, 125, 153, 167, 178, 211, 214, 236, 261, 288, 313, 321, 341, 347, 368, 379, 391, 434, 470, 478, 501, 514, 530, 531, 559, 582, 582, 605, 622, 635, 695], "ζ = 3/2": [111, 128, 135, 172, 190, 206, 207, 239, 251, 264, 293, 313, 329, 350, 400, 403, 409, 427, 440, 466, 476, 479, 490, 517, 525, 529, 542, 552, 566, 568, 588, 591, 664]}, "(ζ, ζ, 0)": {"ζ = 0": [0, 0, 0, 64, 65, 114, 114, 126, 174, 174, 207, 207, 223, 328, 334, 336, 342, 378, 381, 403, 479, 487, 511, 527, 531, 539, 571, 572, 590, 626, 663, 680, 699], "ζ = 1/3*": [96, 160, 187, 196, 201, 217, 234, 280, 309, 312, 335, 338, 355, 365, 397, 403, 406, 413, 418, 425, 463, 482, 501, 512, 521, 521, 531, 539, 543, 563, 573, 621, 633], "ζ = 1/2": [111, 128, 135, 172, 190, 206, 207, 239, 251, 264, 293, 313, 329, 350, 400, 403, 409, 427, 440, 466, 476, 479, 490, 517, 525, 529, 542, 552, 566, 568, 588, 591, 664]}, "(0, 0, ζ)": {"ζ = 0": [0, 0, 0, 64, 64, 114, 114, 142, 174, 174, 207, 207, 223, 328, 328, 339, 342, 342, 386, 455, 479, 479, 511, 511, 531, 531, 572, 572, 589, 626, 663, 696, 705], "ζ = 3/4*": [22, 22, 44, 58, 58, 116, 116, 125, 174, 174, 207, 207, 233, 328, 328, 334, 342, 342, 388, 455, 479, 479, 511, 511, 531, 531, 572, 572, 588, 626, 663, 696, 705], "ζ = 3/2": [40, 40, 44, 44, 80, 96, 117, 117, 173, 173, 207, 207, 241, 328, 328, 328, 342, 342, 390, 455, 479, 479, 511, 511, 531, 531, 572, 572, 588, 627, 663, 695, 705]}}, "density_of_states": {"bin_width_cm-1": 40, "percent_of_modes": [0, 1, 5, 6, 7, 7, 5, 7, 8, 7, 8, 5, 8, 11, 9, 4, 3, 1]}, "mean_frequency_cm-1": 381, "mean_frequency_by_element_cm-1": {"Mg": 353, "In": 172, "Ga": 254, "O": 452}, "debye_temperature_of_the_mean_frequency_K": 732, "widest_gap_cm-1": 0, "zero_point_energy_meV_per_atom": 70.9, "vibrational_free_energy_meV_per_atom": {"50 K": 71, "100 K": 70, "200 K": 63, "298 K": 49, "600 K": -27, "1000 K": -184}, "vibrational_entropy_J_per_K_mol_atoms": {"50 K": 0.7, "100 K": 3.2, "200 K": 10.0, "298 K": 16.6, "600 K": 31.4, "1000 K": 43.5}, "isochoric_heat_capacity_J_per_K_mol_atoms": {"50 K": 1.8, "100 K": 6.0, "200 K": 14.0, "298 K": 18.6, "600 K": 23.0, "1000 K": 24.2}, "isochoric_specific_heat_at_298_K_J_per_g_K": 0.578, "mean_on_site_force_constant_N_per_m": {"Mg": 207, "In": 260, "Ga": 336, "O": 212}, "rms_displacement_along_one_axis_at_298_K_Å": {"Mg": 0.075, "In": 0.068, "Ga": 0.064, "O": 0.076}, "rms_displacement_along_one_axis_at_0_K_Å": {"Mg": 0.049, "In": 0.033, "Ga": 0.035, "O": 0.053}, "rms_displacement_by_axis_at_298_K_Å": {"Mg": {"c": 0.078, "perpendicular to c": 0.074}, "In": {"c": 0.08, "perpendicular to c": 0.061}, "Ga": {"c": 0.062, "perpendicular to c": 0.065}, "O": {"c": 0.077, "perpendicular to c": 0.076}}}, "ground_state": {"method": "r²SCAN", "program": "dft", "energy_above_hull_meV_per_atom": 52, "magnetic_order": "none"}, "notes_on_the_results": {"notes": ["The zone's boundary is listed only where a wave doubles the cell. The softest mode there has 32% of its kinetic energy on In, 26% on Ga, 25% on O and 16% on Mg, and moves the atoms mostly perpendicular to c.", "The spectrum has no gap wider than 6 cm⁻¹."]}, "run_times": {"this_property": ["r²SCAN single point, 23 runs (11 atoms, 128 k-points): 11 to 22 s each on 4 vCPUs (AMD EPYC), summing to 5.8 min.", "r²SCAN single point, 55 runs (22 atoms, 64 k-points): 8 to 14 s each on 16 vCPUs (AMD EPYC), summing to 9.8 min.", "r²SCAN DFPT permittivity and Born charges with their ground state (11 atoms, 128 k-points, further k-points of its own for the field's response): 14 s on 16 vCPUs (AMD EPYC).", "phonopy, phonon spectrum and thermal properties from given force constants (11 atoms): 9 s on 4 vCPUs (Intel Xeon).", "phonopy, phonon density of states from given force constants (11 atoms): 4 s on 4 vCPUs (Intel Xeon).", "phonopy, phonon dispersion from given force constants (11 atoms): 1 s on 4 vCPUs (Intel Xeon).", "Together these used 3.1 vCPU-hours."]}}